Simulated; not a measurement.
{"series": "Core levels after adsorption of compounds of Mo on bare Ta(110)", "what_changes": "the ligands", "about": "These values are gathered from the members' own records, and the series may have further members that aren't given here. A pair of members is compared in the methods that have both. The methods disagree on it if two put it in opposite orders, each by more than any stated margin, and it's otherwise too close to tell if one is within that margin. Signs are counted likewise. A percentage is null where the mean size is within the margin. Agreement between methods doesn't show that they're right.", "quantities": [{"quantity": "Mo 3d5/2 binding energy from the Fermi level, in eV", "methods_and_checks": ["Plane-wave PAW DFT in VASP 6.6.1, as the difference of total energies with and without a core hole, corrected on a surface for the hole's periodic images. Each functional takes the same structure, which r²SCAN+rVV10 in our DFT code relaxed, mostly from a learned potential's proposal. Each element's binding energies are tied to one measured line, so the functionals' agreement on their size shows little, and it's their changes between members that test them. The runs have a frozen core, and on our test molecules r²SCAN's 2p shifts of Al, Si, P and S were on average 6 to 7% larger than all-electron PySCF's, by up to 0.6 eV, and some metals' were off by as large a share or more. A small shift whose initial- and final-state parts nearly cancel can be off by a larger one. A member with unlike atoms of an element gives the sort that its note names. Unless the quantity names an element, that atom can be of another element from one member to the next, as the one that binds comes first. Outside metals each face has its own zero, its vacuum level, so a change of binding energy between faces includes that of their potentials, and spectra wouldn't show it as it stands. Members can differ in their site and coverage, and their own records have the known errors."], "members": [{"member": "MoCl5", "note": "3d5/2 of Mo in MoCl5, bonded to 5 Cl, and to 4 Ta of the surface; its sort is unchecked against measurements", "r²SCAN": 227.67, "RPBE": 227.65, "PBEsol": 227.67}, {"member": "Mo(CO)6", "note": "", "r²SCAN": 228.11, "RPBE": 228.09, "PBEsol": 228.04}], "agreement": {"margin": 0.1, "all methods": {"on_each_member's_sign": {"agree": 2, "disagree": 0}, "on_each_pair's_order": {"agree": 1, "disagree": 0}}, "RPBE against r²SCAN": {"on_each_member's_sign": {"agree": 2, "disagree": 0}, "on_each_pair's_order": {"agree": 1, "disagree": 0}, "mean_difference": -0.02, "mean_absolute_difference_as_percent_of_the_mean_size": 0.0, "mean_absolute_difference_in_changes_between_members_as_percent_of_their_mean_size": 0.0}, "PBEsol against r²SCAN": {"on_each_member's_sign": {"agree": 2, "disagree": 0}, "on_each_pair's_order": {"agree": 1, "disagree": 0}, "mean_difference": -0.035, "mean_absolute_difference_as_percent_of_the_mean_size": 0.0, "mean_absolute_difference_in_changes_between_members_as_percent_of_their_mean_size": 15.9}}}, {"quantity": "shift from the substrate's own line, of a surface atom that the species has changed, in eV", "methods_and_checks": ["Plane-wave PAW DFT in VASP 6.6.1, as the difference of total energies with and without a core hole, corrected on a surface for the hole's periodic images. Each functional takes the same structure, which r²SCAN+rVV10 in our DFT code relaxed, mostly from a learned potential's proposal. Each element's binding energies are tied to one measured line, so the functionals' agreement on their size shows little, and it's their changes between members that test them. The runs have a frozen core, and on our test molecules r²SCAN's 2p shifts of Al, Si, P and S were on average 6 to 7% larger than all-electron PySCF's, by up to 0.6 eV, and some metals' were off by as large a share or more. A small shift whose initial- and final-state parts nearly cancel can be off by a larger one. A member with unlike atoms of an element gives the sort that its note names. Unless the quantity names an element, that atom can be of another element from one member to the next, as the one that binds comes first. Outside metals each face has its own zero, its vacuum level, so a change of binding energy between faces includes that of their potentials, and spectra wouldn't show it as it stands. Members can differ in their site and coverage, and their own records have the known errors."], "members": [{"member": "MoCl5", "note": "4f7/2 of surface Ta bonded to 10 Ta, and to Mo and 2 Cl of the species; the mean of 2 at 0.52 and 2 at 0.76 in r²SCAN; its sort is unchecked against measurements", "r²SCAN": 0.64, "RPBE": 0.6, "PBEsol": 0.6}, {"member": "Mo(CO)6", "note": "4f7/2 of surface Ta bonded to 10 Ta, and to 2 C and Mo of the species; its sort is unchecked against measurements", "r²SCAN": 0.63, "RPBE": 0.56, "PBEsol": 0.54}], "agreement": {"margin": 0.1, "all methods": {"on_each_member's_sign": {"agree": 2, "disagree": 0}, "on_each_pair's_order": {"agree": 0, "disagree": 0, "too_close_to_tell": 1}}, "RPBE against r²SCAN": {"on_each_member's_sign": {"agree": 2, "disagree": 0}, "on_each_pair's_order": {"agree": 0, "disagree": 0, "too_close_to_tell": 1}, "mean_difference": -0.055, "mean_absolute_difference_as_percent_of_the_mean_size": 8.7, "mean_absolute_difference_in_changes_between_members_as_percent_of_their_mean_size": null}, "PBEsol against r²SCAN": {"on_each_member's_sign": {"agree": 2, "disagree": 0}, "on_each_pair's_order": {"agree": 0, "disagree": 0, "too_close_to_tell": 1}, "mean_difference": -0.065, "mean_absolute_difference_as_percent_of_the_mean_size": 10.2, "mean_absolute_difference_in_changes_between_members_as_percent_of_their_mean_size": null}}}]}